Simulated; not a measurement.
{"formula": "Cs3Sb2I9", "space_group": "P-3m1", "property": "a U for most anions' p and metals' d shells, and the gap", "method": {"name": "ACBN0, starting from the crystal as relaxed in r²SCAN+rVV10", "program": "Octopus 16.4; Quantum ESPRESSO 7.5", "run_in": "PBEsol+U by ACBN0", "as_run": ["Octopus calculated a U, less its J, for each shell below, from its own orbitals and occupations by ACBN0, self-consistently in PBEsol, without spin or spin–orbit coupling and with no atom moved."], "by_quantity": ["band gap: PBEsol with ACBN0's U's"], "in_general": "ACBN0 gives most anions' p shells and most metals' filled or filling d shells a U, from their Hartree–Fock energy, self-consistently in PBEsol without spin–orbit coupling. Its orbitals aren't orthogonalised, which can change gaps by 1 eV. A magnet starts from its ground state's order, and its orbitals' states aren't searched. On 67 crystals, four magnetic, our tests missed measured gaps by 0.5 eV on average, and by up to 2.4. Octopus calculates the U's and the bands, and Quantum ESPRESSO checks the gap with the same U's. Our own scripts read the gaps from them."}, "notes": ["Octopus calculated a U, less its J, for each shell below, from its own orbitals and occupations by ACBN0, self-consistently in PBEsol, without spin or spin–orbit coupling and with no atom moved.", "The band edges were sought on the k-mesh, and at the ground state's own edges and nearest valleys."], "values": {"band_gap_by_ACBN0_in_eV": 1.92, "mean_U_of_the_most_electronegative_anion's_p_shell_by_ACBN0_in_eV": 4.3}, "structure": {"cell": {"a": 8.39, "c": 10.364}, "sites": [["Cs", "1a", 0, 0, 0], ["Cs", "2d", "1/3", "2/3", 0.3294], ["Sb", "2d", "1/3", "2/3", 0.8105], ["I", "3e", 0.5, 0, 0], ["I", "6i", 0.1656, 0.8344, 0.6614]], "relaxed_in": "r²SCAN+rVV10", "starting_structure": "a measured one from the Crystallography Open Database"}, "notes_on_the_results": {"notes": ["Hubbard U: Sb 4d 18.28, I1 5p 4.27 and I2 5p 4.24 eV. No other shell gets one. A state counts towards a U by its share on that shell, so the U is smaller, often by half, where the shell's band mixes with another.", "Band gap: those U's give 1.92 eV (Quantum ESPRESSO, which checks it, gives 1.92 eV). It is indirect, and the least direct one is 1.97 eV. In plain PBEsol, on the same structure, the gap is 1.34 eV."]}, "run_times": {"this_calculation": ["Octopus, PBEsol ACBN0 self-consistent DFT+U ground state with a second run without U (14 atoms, 2×2×2 k-mesh, 50×50×62 real-space grid): 38 min on 16 vCPUs (AMD EPYC)."]}}